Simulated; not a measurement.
{"formula": "Ba3Y2O5Cl2", "space_group": "I4/mmm", "property": "spin–orbit splittings at the band edges", "method": {"name": "r²SCAN with spin–orbit coupling", "program": "dft", "known_error": "In our tests on 11 semiconductors with no atom heavier than tellurium, r²SCAN's split-off energies were typically 5% under the measured ones (in Carrier and Wei, arXiv:cond-mat/0403409), while its gaps are usually too narrow, and its spin splittings have had only one test against measurement (Sakano et al., arXiv:1205.3005)."}, "notes": ["The bands, and so the gap, were made self-consistent with spin–orbit coupling, with no atom moved.", "The crystal has an inversion, which with time reversal keeps every level twofold, so no band's spins are split.", "Coordinates of k are in the reciprocal axes of the conventional cell.", "The remaining notes are on the crystal's structure and ground state.", "The gap in r²SCAN is typically 20 to 30% too narrow, by our tests."], "structure": {"cell": {"a": 4.421, "c": 24.933}, "sites": [["Ba", "2a", 0, 0, 0], ["Ba", "4e", 0, 0, 0.1617], ["Y", "4e", 0, 0, 0.4145], ["O", "2b", 0, 0, 0.5], ["O", "8g", 0, 0.5, 0.0968], ["Cl", "4e", 0, 0, 0.2947]], "relaxed_in": "r²SCAN", "starting_structure": "a calculated one from the Open Quantum Materials Database"}, "values": {"r²SCAN_gap_without_the_coupling_eV": 4.2, "r²SCAN_gap_with_the_coupling_eV": 4.17, "valence_top_at": "Γ", "conduction_bottom_at": "zone-boundary point k = (0, 0, 1)", "valence_spin_splitting_meV": 0, "valence_spin_splitting_coefficient_α_eV_Å": 0, "conduction_spin_splitting_meV": 0, "conduction_spin_splitting_coefficient_α_eV_Å": 0}, "ground_state": {"method": "r²SCAN", "program": "dft", "energy_above_hull_meV_per_atom": 0, "magnetic_order": "none"}, "notes_on_the_results": {"notes": ["Without the coupling, neither edge is a threefold level that lies clear of the other bands, so no split-off energy is given."]}, "run_times": {"this_property": ["r²SCAN+SOC single point with band energies (12 atoms, 49 k-points, with a search for the band edges over many further k-points): 13 s on 16 vCPUs (AMD EPYC)."]}}